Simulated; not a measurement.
{"formula": "Ni5Te4", "space_group": "I4/m", "property": "electric field gradients and quadrupole couplings", "method": {"name": "r²SCAN", "program": "our DFT code", "known_error": "In our tests on 74 crystals, none a known magnet or with a U, 83 quadrupole couplings lay typically 10% from the measured ones, but small ones can be far off, and in four salts with nearly degenerate d orbitals Fe's Mössbauer splittings were mostly 1.6 to 3 times too large."}, "notes": ["The gradients are for atoms at rest. Vzz is the tensor's principal value of largest size. A coupling is the size of eQVzz/h, for the isotope's tabulated quadrupole moment Q (Stone, IAEA, INDC(NDS)-0833, 2021). A site's number counts its element's sites in the structure's order.", "Spin–orbit coupling is left out, which can move the gradients at and beside Te. In our tests it moved some heavy elements' by next to nothing, and Bi's in Bi₂Se₃ by over half.", "The gradients are those of the magnetic state, whose order, uneven filling of the orbitals or slight distortion can give a site a gradient or an asymmetry that the structure's symmetry forbids. Where it makes a site's atoms differ, the largest is given. An NQR line leaves out the hyperfine field of that order, which would split it."], "caution": "Some of these results are doubtful; see the notes after them.", "structure": {"cell": {"a": 9.257, "c": 3.822}, "sites": [["Ni", "2a", 0, 0, 0], ["Ni", "8h", 0.3237, 0.406, 0], ["Te", "8h", 0.0813, 0.2657, 0]], "relaxed_in": "r²SCAN", "starting_structure": "a calculated one from the Open Quantum Materials Database"}, "values": {"sites": {"Ni1": {"Vzz_1e21_V_per_m2": -6.16, "asymmetry": 0.0, "Vzz_axis": "along c", "isotope": "61Ni", "quadrupole_coupling_size_MHz": 24.1, "highest_NQR_line_MHz": 12.1}, "Ni2": {"Vzz_1e21_V_per_m2": -3.3, "asymmetry": 0.1, "Vzz_axis": "at right angles to c (towards a neighbouring Te)", "isotope": "61Ni", "quadrupole_coupling_size_MHz": 12.9, "highest_NQR_line_MHz": 6.47}, "Te": {"Vzz_1e21_V_per_m2": -11.9, "asymmetry": 0.13}}}, "ground_state": {"method": "r²SCAN", "program": "our DFT code", "energy_above_hull_meV_per_atom": 57, "magnetic_order": "antiferromagnetic", "kind_of_order_is_decided_in_this_method": false}, "notes_on_the_results": {"notes": ["By Löwdin's projections, Ni1's d orbitals hold 8.98 electrons, and dxy + dx²−y² − (dxz + dyz)/2 − dz² is −0.17, with z along the axis of Vzz; Ni2's d orbitals hold 8.93 electrons, and dxy + dx²−y² − (dxz + dyz)/2 − dz² is −0.10, with z along the axis of Vzz. These counts move charge from anions to cations, so they compare only between sites with like neighbours, and to about 0.03 electron. A positive imbalance makes Vzz more positive, but uneven p orbitals, which aren't counted, often outweigh it.", "The gradient at Ni1 and Ni2 is less sure than the known error says. In our repeats of gradients over 0.3 × 10²¹ V/m² that passed our other checks, our DFT code's and VASP's sizes differed by over a quarter at 17 of 48 sites of Ni and 12 of 44 of Ir, against 4% of all others.", "At Te, a coarser mesh of k-points may change the gradient by up to a quarter, or by 0.04 × 10²¹ V/m² where it is small.", "The remaining notes are on the crystal's structure and ground state.", "Another structure of this formula, one from our own calculations in space group Immm, lies 47 meV per atom below the crystal.", "The magnetic order is undecided, since the lowest states are too close to rank with confidence. DFT often gives a metal weak moments that the real one lacks, so this one's may not be real."]}, "run_times": {"this_property": ["Our DFT code, r²SCAN single point with electric field gradients, 2 runs (9 atoms, spin-polarised): 2.0 min (1,296 k-points) and 3.9 min (3,000 k-points) on 16 vCPUs (AMD EPYC).", "Our DFT code, r²SCAN single point (9 atoms, 648 k-points, spin-polarised): 79 s on 16 vCPUs (AMD EPYC).", "Together these used 1.9 vCPU-hours."]}}